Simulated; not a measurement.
{"formula": "Zr3PdPt2Al3", "space_group": "P-62m", "property": "Bader charges", "method": {"name": "r²SCAN, with Bader's analysis of the density", "program": "our DFT code", "known_error": "In our tests on over 100 crystals, our DFT code's and VASP's mean charges of an element differed by 0.01 e in the median, and by about 0.3 e at most, in perchlorates, where our DFT code's match a calculation with all the electrons."}, "notes": ["A Bader charge is not an oxidation state: in a salt it's usually smaller, and in an alloy it also counts how the atoms share the space.", "Our own script averages the atoms' charges, and gives any maximum of the density on a bond between two like atoms of a non-metal or metalloid to those atoms.", "Electrons between the atoms, as in an electride, count as an atom's unless the density has a maximum there.", "The values leave out spin–orbit coupling."], "values": {"mean_charges_e": {"Zr": 1.71, "Pd": -3.16, "Pt": -3.01, "Al": 1.35}, "mean_basin_volumes_Å3": {"Zr": 13.9, "Pd": 29.3, "Pt": 29.7, "Al": 9.7}}, "structure": {"cell": {"a": 7.14, "c": 3.613}, "sites": [["Zr", "3f", 0.406, 0, 0], ["Pd", "1a", 0, 0, 0], ["Pt", "2d", "1/3", "2/3", 0.5], ["Al", "3g", 0.7447, 0, 0.5]], "relaxed_in": "r²SCAN", "starting_structure": "a calculated one from the Open Quantum Materials Database"}, "ground_state": {"method": "r²SCAN", "program": "our DFT code", "energy_above_hull_meV_per_atom": 0, "magnetic_order": "none"}, "run_times": {"this_property": ["Our DFT code, r²SCAN single point with Bader charges (9 atoms, 686 k-points): 35 s on 4 vCPUs (AMD EPYC)."]}}